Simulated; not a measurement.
{"formula": "TmIr2", "space_group": "Fd-3m", "property": "surface energy and work function", "of": {"face": "(1 1 1)", "termination": "half a plane of Ir, with Tm at 0.54 Å beneath it as cut"}, "method": {"name": "r²SCAN on a slab", "program": "our DFT code", "known_error": "In our r²SCAN tests, work functions were 0.2 eV too low on average and up to 0.7 (37 faces of 16 crystals), and five elements' mean surface energies within 21% of measurement; compounds' are untested."}, "notes": ["The surface stress is rough: in our test on one face of a metal, it went from 0.8 to 1.9 N/m with the mesh and the thickness.", "The cut leaves half of one plane on each side, and a face that ends in a whole plane can have very different values.", "The cut breaks 37.2 Tm–Ir (3.10 Å), 12.4 Ir–Ir (2.64 Å) and 12.4 Tm–Tm (3.24 Å) bonds per nm², for the two new faces together.", "The slab is bare and stoichiometric. A learned potential (PET-OMat) chose its cut and starting positions, from which r²SCAN relaxed it. A reconstruction may have been missed, and no other thickness was tried.", "The values leave out spin–orbit coupling.", "The remaining notes are on the crystal's structure and ground state.", "A real form can lie above another if it is made at high pressure or temperature. DFT can also misrank two forms, as r²SCAN puts rutile above anatase, and hcp Co above bcc.", "Tm is calculated as trivalent, with its 4f electrons held in the core, so their moment and levels are left out. Its PAW file is pslibrary's, regenerated with an added f projector that was set by agreement with VASP.", "The ground state's values with spin–orbit coupling are our DFT code's without it, plus the changes that VASP finds in r²SCAN, since our DFT code can't add it with our PAW files that hold 4f electrons in the core."], "caution": "The crystal's structure or ground state is in some doubt; see the notes after the results.", "values": {"surface_energy_J_per_m2": 2.27, "work_function_eV": 3.14, "tensile_surface_stress_averaged_over_directions_N_per_m": 3.1, "outer_atoms_move_out_from_slab_middle_A": {"Ir": -0.07}}, "structure": {"origin_choice": 2, "cell": {"a": 7.478}, "sites": [["Tm", "8a", 0.125, 0.125, 0.125], ["Ir", "16d", 0.5, 0.5, 0.5]], "relaxed_in": "r²SCAN", "starting_structure": "a measured one from the Crystallography Open Database", "slab": {"atoms": 48, "thickness_A": 17.3, "surface_cell": {"a": 5.29, "b": 9.16, "gamma": 90.0}}}, "ground_state": {"method": "r²SCAN", "program": "our DFT code", "energy_above_hull_meV_per_atom": 14, "magnetic_order_without_4f_moments": "none"}, "notes_on_the_results": {"notes": ["Another cut of this face gives 2.3 J/m², as the mean of its two sides.", "Another cut of this face gives 2.26 J/m², as the mean of its two sides.", "The remaining notes are on the crystal's structure and ground state.", "The crystal lies 14 meV per atom above another structure of this formula, one from OQMD in space group P6_3/mmc.", "Spin–orbit coupling takes the ground state's density of states at the Fermi level from 0.54 to 0.65 per eV per atom."]}, "run_times": {"this_property": ["The learned potential PET-OMat, first guess at the structure, which DFT may not use (6 atoms): 8 s on 4 vCPUs (Intel Xeon).", "The learned potential PET-OMat, screening and relaxations of candidate slabs, 3 runs (at most 112 atoms): from 40 s (1 face) to 2.0 min (7 faces) on 16 vCPUs, summing to 3.4 min.", "Our DFT code, r²SCAN relaxation in a fixed cell, 6 runs (cell with vacuum): from 31 s (24 atoms, 49 k-points, 5 steps) to 1.7 min (30 atoms, 28 k-points, 6 steps) on 16 vCPUs (AMD EPYC), summing to 7.2 min.", "Our DFT code, r²SCAN single point, 7 runs: from 33 s (24 atoms, 121 k-points, cell with vacuum) to 1.8 min (30 atoms, 66 k-points, cell with vacuum) on 16 vCPUs (AMD EPYC), summing to 8.5 min.", "Our DFT code, r²SCAN single point, 2 runs (6 atoms): 55 s (1,936 k-points) and 91 s (1,914 k-points) on 4 vCPUs (AMD EPYC).", "Our DFT code, r²SCAN relaxation in a fixed cell, 2 runs (cell with vacuum, 6 steps): 2.0 min (60 atoms, 21 k-points) and 2.1 min (48 atoms, 28 k-points) on 16 vCPUs.", "Our DFT code, r²SCAN single point (60 atoms, 44 k-points, cell with vacuum): 7 s on one H100 GPU.", "Our DFT code, r²SCAN single point, 2 runs: 3.5 min (12 atoms, 1,276 k-points) and 5.8 min (48 atoms, 66 k-points, cell with vacuum) on 16 vCPUs (Intel Xeon).", "Our DFT code, r²SCAN single point, 3 runs: from 32 s (6 atoms, 2,178 k-points) to 5.2 min (12 atoms, 1,056 k-points) on 4 vCPUs, summing to 7.5 min.", "Together these used 9.4 vCPU-hours and 7 s of an H100.", "These runs were for 8 cuts of its faces together."]}}